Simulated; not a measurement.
{"formula": "MnScZr2S6", "space_group": "R3", "property": "magnetic ground state among collinear orders", "method": {"name": "r²SCAN", "program": "dft", "known_error": "On metals of V to Ni other than oxides and halides in our tests, it told rightly whether a magnet has a net moment or is an antiferromagnet in 82 of 96, made strong magnets' net moments 14% too large on average, and gave moments to 13 of 22 that have no magnetic order. Its competing phases and elements may have used any of our builds. Put on one zero, their energies agreed within 0.13 meV per atom in nine of ten, but about one magnetic run in fifty ended in another state."}, "notes": ["The moments are spins alone, and a site's is that within a sphere whose radius is about 0.4 of its atom's shortest bond.", "A label such as Zr1 counts that element's sites, in the structure's order.", "In our tests r²SCAN made most magnetic metals' net moments too large, a few by over half. A weak moment can be several times too large, and even a large one may not be real.", "Without a U, r²SCAN can turn an insulating sulfide or selenide with moments into a metal, as r²SCAN did GaV₄S₈ in our tests, though most such metals had no gap in HSE06 either."], "caution": "Some of these results are doubtful; see the notes after them.", "structure": {"cell": {"a": 6.404, "c": 17.716}, "sites": [["Mn", "3a", 0, 0, 0], ["Sc", "3a", 0, 0, 0.496], ["Zr", "3a", 0, 0, 0.3103], ["Zr", "3a", 0, 0, 0.812], ["S", "9b", 0.0045, 0.3187, 0.403], ["S", "9b", 0.0192, 0.6675, 0.5709]], "relaxed_in": "r²SCAN", "starting_structure": "a calculated one from the Alexandria database"}, "values": {"magnetic_order": "ferromagnetic", "kind_of_order_is_decided_in_this_method": true, "net_moment_μB_per_formula_unit": 4.0, "magnetisation_T": 0.22, "site_moments_μB": {"Mn": 4.24, "Sc": -0.06, "Zr1": -0.2, "Zr2": -0.13}, "spin_polarisation_at_fermi_level_percent": -96, "whole_band_gap_of_the_insulating_spin_eV": 1.31, "list_of_orders": [{"order": "parallel spins", "energy_meV_per_magnetic_atom": 0}, {"order": "spins opposed in none of the Mn–Mn pairs at 6.40 Å and half at 6.97 Å", "energy_meV_per_magnetic_atom": 20}, {"order": "spins opposed in none of the Mn–Mn pairs at 6.40 Å and all at 6.97 Å", "energy_meV_per_magnetic_atom": 48}, {"order": "spins opposed in 2/3 of the Mn–Mn pairs at 6.40 Å and 2/3 at 6.97 Å", "energy_meV_per_magnetic_atom": 57}]}, "ground_state": {"method": "r²SCAN", "program": "dft", "energy_above_hull_meV_per_atom": 83}, "notes_on_the_results": {"notes": ["By their coarse meshes of k-points, the list's energies can be several meV off.", "The polarisation is averaged over about 0.1 eV, and is negative since it favours the minority spin.", "This is the lowest state found from seven collinear starts. The list's distances and energies, per Mn, are from rougher runs with fewer k-points, on the structure relaxed from parallel spins. With the two compared states relaxed and with the full k-points, the best other state of short period (spins opposed in none of the pairs at 6.40 Å and all at 6.97 Å) lies 43 meV per Mn higher. An order that turns over less often, as with two layers up and two down, or unevenly, as with one spin in four, lies closer to parallel spins, at +17.5 meV per Mn with the full k-points, but isn't counted as the best other state. The list leaves out further states, from +68 up.", "The Mn ions lie on a symmetry axis and, by a rough count from the net moment, may have their d level partly filled. Uniform strains that split it led to no clearly lower state, but no run started from a Jahn–Teller distortion that alternates from ion to ion. So r²SCAN could have missed a gap that needs such a distortion, or an order of the orbitals or charges.", "It is a half-metal, with its gap in the majority spin."]}}